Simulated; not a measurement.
{"formula": "NbIrGe", "space_group": "Pnma", "property": "orbital make-up of the electronic states", "method": {"name": "r²SCAN, with Löwdin's projections of the states", "program": "our DFT code", "known_error": "In our tests on 61 crystals, our DFT code and VASP agreed within 0.05 eV on a centre and 1 point on a share nine times in ten, but another choice of orbitals often changes a share by 10 to 60% of itself, and typically moves a centre by 0.1 eV, or by 0.3 for an early metal's d and 0.7 for a metal's p."}, "notes": ["Our DFT code projects the states on free atoms' orbitals, made orthogonal by Löwdin's method, and our own script averages over energy, so counts and shares are approximate.", "A shell's centre is the mean energy of the middle 80% of its filled states, over all its element's atoms, and its marks are the means around their 10% and 90% points. Its count includes its share of the bonds, so a formally empty shell has one too.", "Energies are from the Fermi level, and states are counted down to −12 eV, or −17 for Nb 4d, Ge 4s and Ge 4p. A shell may have gaps between its marks, so its centre is a mean and needn't be a level. Weight in a distant band can pull a mark far out, and the centre too.", "Densities of states are of both spins, and are converged to about 5%, except beside narrow peaks and in dips. Those at the Fermi level are averaged over about 0.1 eV, so beside a steep edge they take in its tail.", "The rest of the states lies in shells that aren't named, such as most elements' outer s, or in no orbital, as between the atoms. Most metals' empty p shells aren't projected on, so their neighbours' counts and shares take in part of that weight.", "These states are calculated without spin–orbit coupling, which would split Ir 5d.", "The remaining notes are on the crystal's structure and ground state.", "A real form can lie above another if it is made at high pressure or temperature. DFT can also misrank two forms, as r²SCAN puts rutile above anatase, and hcp Co above bcc."], "structure": {"cell": {"a": 6.491, "b": 3.887, "c": 7.41}, "sites": [["Nb", "4c", 0.0255, 0.25, 0.1776], ["Ir", "4c", 0.1434, 0.25, 0.5623], ["Ge", "4c", 0.2608, 0.25, 0.8767]], "relaxed_in": "r²SCAN", "starting_structure": "a measured one from the Crystallography Open Database"}, "values": {"filled_shells": {"Nb 4d": {"electrons_per_atom": 4.2, "centre_eV": -2.78, "lower_mark_eV": -6.8, "upper_mark_eV": -0.6}, "Ir 5d": {"electrons_per_atom": 8.0, "centre_eV": -3.57, "lower_mark_eV": -6.0, "upper_mark_eV": -1.2}, "Ge 4s": {"electrons_per_atom": 1.3, "centre_eV": -10.37, "lower_mark_eV": -11.5, "upper_mark_eV": -5.6}, "Ge 4p": {"electrons_per_atom": 2.9, "centre_eV": -4.63, "lower_mark_eV": -6.9, "upper_mark_eV": -1.6}}, "states_at_the_fermi_level_per_eV_per_atom": 0.2, "mean_states_per_eV_per_atom_in_ranges_from_the_fermi_level": {"−1.5 to 0 eV": 0.59, "−0.3 to 0 eV": 0.28, "0 to 0.3 eV": 0.3, "0 to 1.5 eV": 0.66}, "shares_at_the_fermi_level_percent": {"Nb 4d": 57, "Ir 5d": 33, "Ge 4p": 6, "Ge 4s": 1, "the rest": 4}, "states_at_the_fermi_level_per_eV_per_atom_of_its_element": {"Nb 4d": 0.34, "Ir 5d": 0.19, "Ge 4s": 0.004, "Ge 4p": 0.034}}, "ground_state": {"method": "r²SCAN", "program": "our DFT code", "energy_above_hull_meV_per_atom": 138, "magnetic_order": "none"}, "notes_on_the_results": {"notes": ["Within 1.5 eV of the Fermi level the density of states, per eV and atom and averaged over about 0.1 eV, is highest (0.93) at +0.80 eV. Within 1.5 eV of the Fermi level it is lowest (0.19) at +0.05 eV.", "The remaining notes are on the crystal's structure and ground state.", "The crystal lies 138 meV per atom above another structure of this formula, one from Alexandria in space group F-43m."]}, "run_times": {"this_property": ["Our DFT code, r²SCAN single point with density of states (12 atoms, 270 k-points, 1,530-point k-mesh for the density of states): 25 s on 16 vCPUs (AMD EPYC)."]}}